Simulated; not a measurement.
{"formula": "ZrAl8C7", "space_group": "R-3m", "property": "lattice thermal conductivity", "of": {"temperature_K": 300}, "method": {"name": "the phonons' Boltzmann equation with three-phonon, four-phonon and isotope scattering but none by electrons, and wave-like tunnelling between branches, on forces from r²SCAN", "program": "The DFT code, phono3py 4.13 and FourPhonon 1.3, with our own scripts for the force constants", "known_error": "In our test of r²SCAN near 300 K on 44 crystals that are bonded in three dimensions, it lay typically 13% above single crystals' measured values and 50% above polycrystals', and one in ten was off by a factor of 2. None of those was a metal or a magnet, or held hydrogen."}, "notes": ["The crystal is taken as perfectly ordered, and any mixing of its elements on one kind of site, as in a solid solution, would usually lower the conductivity, and greatly if their masses differ widely.", "The conductivity is a mean over directions, for the perfect lattice as it is at 0 K, whether or not that survives to this temperature.", "The force constants were fitted to the forces in 84 randomly displaced supercells, without the long-range forces of Born charges, which need a gap.", "In r²SCAN the crystal has no gap, or one of under 0.1 eV. Heat that electrons carry, which is most of a good metal's, is left out, and so is their scattering of phonons. In our test, InAs, InSb and black phosphorus, whose calculated gaps are under 0.1 eV, came within 13% of their measured conductivities. Cu, TiC and θ-TaN came within 15% of the lattice's part in published calculations that have that scattering, but W was 4 times as high. Al was about 2 to 3.5 times as high as published even without it.", "The strongest bonds set the cubic forces' share, which says little of a loosely held atom.", "The carriers' medians are weighted by the heat that each mode carries, and that of the free path needn't be the product of the other two. These medians follow whichever modes still carry the heat, so more scattering can raise them.", "The carriers' speed along a direction is only its part that way, and the figures that name no direction are of the mean.", "Branches are counted from the lowest at each wavevector.", "The phonons' mesh has 507 wavevectors, and a listed mode's share of the heat is that of all its equivalent wavevectors together. The modes nearest Γ also stand for the longer waves that the mesh misses, so their shares, and those of the lowest frequencies, depend on the mesh.", "Tunnelling between branches is in the conductivity, and is left out of the shares of the heat and of the medians. Tunnelling isn't calculated again for any figure in grains, with one isotope or without four-phonon scattering.", "The grains' walls are taken to scatter every phonon.", "The heat capacity and the diffusivity too are the vibrations' alone.", "The supercells' electrons are smeared by 0.2 eV, which weakens any anomaly that comes from the Fermi surface.", "Wavevectors q are in the reciprocal axes of the conventional cell."], "caution": "The crystal's structure or ground state is in some doubt; see the notes after the results.", "values": {"conductivity_W_per_m_K": 18, "conductivity_by_axis_W_per_m_K": {"a": 23, "b": 23, "c": 9.6}, "isotopically_pure_conductivity_W_per_m_K": 18, "conductivity_in_100_nm_grains_W_per_m_K": 12, "lattice_thermal_diffusivity_mm2_per_s": 7.6, "isochoric_heat_capacity_MJ_per_m3_K": 2.39, "heat_carriers": {"median_free_path_nm": 36, "median_speed_km_per_s": 4.7, "median_lifetime_ps": 8.0, "percent_of_heat_capacity_that_carries_half_the_heat": 1.8}, "heat_carriers_along_the_best_direction": {"median_speed_km_per_s": 3.2, "median_lifetime_ps": 6.5, "percent_of_heat_capacity_that_carries_half_the_heat": 2.1}, "heat_carriers_along_the_worst_direction": {"median_speed_km_per_s": 4.7, "median_lifetime_ps": 33, "percent_of_heat_capacity_that_carries_half_the_heat": 0.06}, "frequency_below_which_heat_is_carried_cm-1": {"50%": 147, "90%": 378}, "percent_of_heat_by_frequency_cm-1": {"0 to 50": 5, "50 to 100": 30, "100 to 150": 17, "150 to 200": 14, "200 to 250": 9, "250 to 300": 5, "300 to 350": 7, "350 to 400": 5, "400 to 450": 5, "over 450": 3}, "percent_of_heat_by_branch": {"1": 11, "2": 19, "3": 10, "4": 7, "5": 8, "6": 5, "7 to 48": 40}, "modes_that_carry_the_most_heat": [{"branch": 2, "at": "q = (1/13, 0, 0)", "equivalent_wavevectors": 6, "frequency_cm-1": 53, "speed_km_per_s": 5.9, "lifetime_ps": 49, "percent_of_heat": 5.2}, {"branch": 3, "at": "q = (1/13, 0, 0)", "equivalent_wavevectors": 6, "frequency_cm-1": 84, "speed_km_per_s": 8.0, "lifetime_ps": 19, "percent_of_heat": 3.6}, {"branch": 1, "at": "q = (1/13, 0, 0)", "equivalent_wavevectors": 6, "frequency_cm-1": 51, "speed_km_per_s": 5.5, "lifetime_ps": 33, "percent_of_heat": 2.9}, {"branch": 5, "at": "q = (0, 1/13, 1)", "equivalent_wavevectors": 6, "frequency_cm-1": 109, "speed_km_per_s": 8.3, "lifetime_ps": 17, "percent_of_heat": 2.8}, {"branch": 2, "at": "q = (1/13, 0, 1)", "equivalent_wavevectors": 6, "frequency_cm-1": 66, "speed_km_per_s": 5.8, "lifetime_ps": 34, "percent_of_heat": 2.8}, {"branch": 3, "at": "q = (0, 0, 1)", "equivalent_wavevectors": 2, "frequency_cm-1": 60, "speed_km_per_s": 9.9, "lifetime_ps": 40, "percent_of_heat": 2.6}, {"branch": 1, "at": "q = (0, 0, 1)", "equivalent_wavevectors": 2, "frequency_cm-1": 33, "speed_km_per_s": 5.5, "lifetime_ps": 130, "percent_of_heat": 2.5}, {"branch": 2, "at": "q = (0, 0, 1)", "equivalent_wavevectors": 2, "frequency_cm-1": 33, "speed_km_per_s": 5.5, "lifetime_ps": 130, "percent_of_heat": 2.5}], "heat_capacity_weighted_anharmonic_linewidth_percent_of_frequency": 1.1, "cubic_forces_at_classical_thermal_displacements_percent_of_harmonic": 13, "four_phonon_percent_of_heat_carrying_phonons_scattering": 4, "tunnelling_percent_of_conductivity": 2}, "structure": {"cell": {"a": 3.343, "c": 57.824}, "sites": [["Zr", "3a", 0, 0, 0], ["Al", "6c", 0, 0, 0.1839], ["Al", "6c", 0, 0, 0.2544], ["Al", "6c", 0, 0, 0.3733], ["Al", "6c", 0, 0, 0.4438], ["C", "3b", 0, 0, 0.5], ["C", "6c", 0, 0, 0.217], ["C", "6c", 0, 0, 0.3095], ["C", "6c", 0, 0, 0.4066]], "relaxed_in": "r²SCAN", "starting_structure": "a calculated one from the Materials Cloud three-dimensional crystals database, as copied in the data set Massive Atomic Diversity"}, "ground_state": {"method": "r²SCAN", "program": "dft", "energy_above_hull_meV_per_atom": 11, "magnetic_order": "none"}, "notes_on_the_results": {"notes": ["The conductivity would be 5% higher without four-phonon scattering, and 2% lower in the relaxation-time approximation.", "Our own correction for the longest sound waves, which phono3py's mesh samples poorly, gives 12% of the conductivity.", "A separate calculation of its harmonic spectrum, by frozen waves, found no imaginary mode at its own wavevectors.", "The remaining notes are on the crystal's structure and ground state.", "The ground state's bands, in r²SCAN, touch or overlap only slightly, and that functional can close a real gap."]}, "run_times": {"this_property": ["Drawing of randomly displaced supercells: 2 s on 4 vCPUs (Intel Xeon).", "r²SCAN single point, 88 runs: from 11 s (48 atoms, 50 k-points) to 94 s (80 atoms, 30 k-points) on 16 vCPUs, summing to 44 min.", "phono3py and FourPhonon, phonon Boltzmann transport with three-phonon scattering and randomly sampled four-phonon processes, after a fit of force constants to given forces (16 atoms, 507 three-phonon q-points): 3.8 min on 16 vCPUs (Intel Xeon).", "Together these used 13 vCPU-hours."]}}